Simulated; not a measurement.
{"material": "Tl(0001) on B-ended VB₂(0001) (aluminium diboride structure)", "family": "metal films on borides", "design": {"metal": "Tl(0001)", "substrate": "VB2(0001):B"}, "interface": "Tl(0001) on B-ended VB₂(0001) (aluminium diboride structure)", "metal_structure": "hcp", "model": "A clean film on a clean face, at 0 K. It is strained to a common cell with at least six of its atoms to a layer, and never to a smaller one or a multiple of that, even where the two lattices match, so it usually meets the face at many different sites. The work of adhesion is the work to part them, or twice the metal's surface energy if that is less. The contact angle follows from it by the Young–Dupré equation.", "method": "r²SCAN+rVV10 with PAW at 450 eV, in the DFT code. The learned potential PET-MAD searched for the face's reconstruction and the film's placing, and DFT relaxed the lowest that it found, with the ceramic's lower half held and the film's outer layers rigid. There is no dipole correction. Each material's crystal and surface energy, and an insulator's band edges, were calculated once beforehand, and aren't among this design's timed runs.", "check_against_measurements": {"summary": "The work of adhesion was compared with published wetting, mostly read at second hand (Samsonov 1973, Passerone 2006 and 2007, and others). Nearly all is of liquid drops, whose works were divided by 0.78, the median ratio of the liquids' measured tensions to the calculated surface energies. On 18 pairs, changes were 1.21 J/m² off, against 1.36 for predicting none. All 18 were calculated to wet fully, though 13 were measured at over 90°, perhaps on oxidised faces. Each value is then twice the metal's surface energy, whatever the substrate. With one disputed pair, Cu on TiB₂, the method is no better than predicting no change. The height is unchecked. Those pairs are all on TiB₂, ZrB₂ and HfB₂, so the other borides are unchecked, as are films of Sb, Bi and compounds.", "properties": {"work of adhesion": {"bar": "missed, with an error in a change of 1.21 J/m² where at most 0.45 was allowed, and 55% of signs right where 80% were needed", "least_change_taken_as_resolved": "1.3 J/m²"}}}, "known_limit": "The work to part is the strained film's, while the metal's surface energy is the unstrained one. The contact angle, the cap on the work of adhesion and any interface energy therefore mix the two, and may be biased where the strain changes the film's area by over 5%, as it does in this cell. The size of that bias wasn't calculated.", "work_of_adhesion_J_per_m2": 0.94, "work_to_part_J_per_m2": 1.74, "work_to_part_before_sides_relax_J_per_m2": 1.85, "work_to_part_by_PET_MAD_J_per_m2": 1.1, "given_back_as_sides_relax_J_per_m2": {"film": 0.11, "ceramic": 0.0}, "contact_angle_degrees": 0, "metal_surface_energy_J_per_m2": 0.47, "ceramic_surface_energy_mean_of_both_faces_J_per_m2": 3.79, "first_layer_above_highest_ceramic_atom_angstrom": 2.57, "first_layer_to_nearest_ceramic_atom": {"Tl–B": {"least_angstrom": 2.67, "mean_angstrom": 2.71, "film_atoms": 7, "film_atoms_near_the_least": 7, "near_means_within_angstrom": 0.35}, "Tl–V": {"least_angstrom": 3.94, "mean_angstrom": 4.23, "film_atoms": 7, "film_atoms_near_the_least": 5, "near_means_within_angstrom": 0.35}}, "in_the_top_angstrom_of_a_cell_of_the_bare_face": "2 B", "area_angstrom2": 69.4, "film_principal_strains": [-0.0304, -0.0304], "angle_as_laid_between_film_shortest_in_plane_bond_and_face_shortest_repeat_degrees": 19.1, "k_mesh": [3, 3, 1], "structure_relaxed_by_PET_MAD": {"cell_angstrom": [[8.95, 0.0, 0.0], [4.475, 7.751, 0.0], [0.0, 0.0, 29.876]], "elements": ["B", "B", "B", "B", "B", "B", "B", "B", "B", "B", "B", "B", "B", "B", "B", "B", "B", "B", "V", "V", "V", "V", "V", "V", "V", "V", "V", "B", "B", "B", "B", "B", "B", "B", "B", "B", "B", "B", "B", "B", "B", "B", "B", "B", "B", "V", "V", "V", "V", "V", "V", "V", "V", "V", "B", "B", "B", "B", "B", "B", "B", "B", "B", "B", "B", "B", "B", "B", "B", "B", "B", "B", "V", "V", "V", "V", "V", "V", "V", "V", "V", "Tl", "Tl", "Tl", "Tl", "Tl", "Tl", "Tl", "Tl", "Tl", "Tl", "Tl", "Tl", "Tl", "Tl", "Tl", "Tl", "Tl", "Tl", "Tl", "Tl", "Tl", "Tl", "Tl", "Tl", "Tl", "Tl", "Tl", "Tl"], "positions_angstrom": [[4.474, 6.03, 12.898], [1.494, 0.864, 12.91], [2.984, 3.446, 12.899], [7.457, 6.03, 12.909], [4.476, 0.859, 12.907], [5.964, 3.445, 12.911], [10.444, 6.028, 12.898], [7.461, 0.859, 12.908], [8.952, 3.448, 12.909], [5.967, 6.894, 12.91], [2.987, 1.723, 12.907], [4.479, 4.308, 12.907], [8.95, 6.89, 12.907], [5.97, 1.724, 12.897], [7.458, 4.306, 12.897], [11.933, 6.894, 12.91], [8.951, 1.725, 12.898], [10.442, 4.304, 12.909], [4.48, 7.752, 11.364], [1.493, 2.58, 11.363], [2.984, 5.168, 11.371], [7.458, 7.753, 11.344], [4.472, 2.582, 11.364], [5.969, 5.172, 11.366], [10.438, 7.753, 11.366], [7.459, 2.584, 11.371], [8.949, 5.172, 11.367], [4.474, 6.029, 9.866], [1.491, 0.863, 9.864], [2.983, 3.447, 9.865], [7.458, 6.028, 9.864], [4.476, 0.862, 9.864], [5.966, 3.446, 9.868], [10.442, 6.029, 9.866], [7.459, 0.862, 9.867], [8.95, 3.446, 9.867], [5.966, 6.89, 9.864], [2.984, 1.724, 9.864], [4.476, 4.307, 9.867], [8.951, 6.89, 9.864], [5.968, 1.723, 9.865], [7.458, 4.306, 9.865], [11.934, 6.891, 9.868], [8.95, 1.724, 9.865], [10.442, 4.306, 9.867], [0.0, 0.0, 8.37], [1.492, 2.584, 8.37], [2.983, 5.167, 8.37], [2.983, 0.0, 8.37], [4.475, 2.584, 8.37], [5.967, 5.167, 8.37], [5.967, 0.0, 8.37], [7.458, 2.584, 8.37], [8.95, 5.167, 8.37], [4.474, 6.029, 6.822], [1.49, 0.862, 6.822], [2.982, 3.446, 6.822], [7.457, 6.029, 6.822], [4.474, 0.862, 6.822], [5.965, 3.446, 6.822], [10.44, 6.029, 6.822], [7.457, 0.862, 6.822], [8.949, 3.446, 6.822], [5.965, 6.891, 6.821], [2.982, 1.723, 6.821], [4.474, 4.307, 6.821], [8.949, 6.891, 6.821], [5.965, 1.723, 6.821], [7.457, 4.307, 6.821], [11.932, 6.891, 6.821], [8.949, 1.723, 6.821], [10.441, 4.307, 6.821], [8.948, 0.001, 5.5], [10.44, 2.584, 5.5], [11.932, 5.168, 5.5], [2.981, 0.001, 5.5], [4.473, 2.584, 5.5], [5.965, 5.168, 5.5], [5.965, 0.001, 5.5], [7.456, 2.584, 5.5], [8.948, 5.168, 5.5], [13.905, 10.015, 15.441], [17.105, 11.126, 15.446], [17.743, 14.44, 15.445], [20.306, 12.226, 15.453], [16.46, 7.795, 15.236], [23.503, 13.336, 15.457], [19.663, 8.91, 15.45], [12.639, 8.589, 18.734], [15.83, 9.7, 18.722], [16.472, 13.02, 18.731], [19.029, 10.801, 18.739], [19.669, 14.126, 18.726], [22.223, 11.914, 18.737], [18.388, 7.484, 18.721], [13.918, 10.036, 21.618], [17.114, 11.144, 21.618], [17.753, 14.466, 21.618], [20.311, 12.251, 21.618], [16.475, 7.822, 21.618], [23.507, 13.358, 21.618], [19.671, 8.929, 21.618], [12.639, 8.56, 24.376], [15.836, 9.667, 24.376], [16.475, 12.989, 24.376], [19.032, 10.775, 24.376], [19.671, 14.097, 24.376], [22.228, 11.882, 24.376], [18.393, 7.453, 24.376]]}, "structure_relaxed_by_DFT": {"cell_angstrom": [[8.95, 0.0, 0.0], [4.475, 7.751, 0.0], [0.0, 0.0, 29.876]], "elements": ["B", "B", "B", "B", "B", "B", "B", "B", "B", "B", "B", "B", "B", "B", "B", "B", "B", "B", "V", "V", "V", "V", "V", "V", "V", "V", "V", "B", "B", "B", "B", "B", "B", "B", "B", "B", "B", "B", "B", "B", "B", "B", "B", "B", "B", "V", "V", "V", "V", "V", "V", "V", "V", "V", "B", "B", "B", "B", "B", "B", "B", "B", "B", "B", "B", "B", "B", "B", "B", "B", "B", "B", "V", "V", "V", "V", "V", "V", "V", "V", "V", "Tl", "Tl", "Tl", "Tl", "Tl", "Tl", "Tl", "Tl", "Tl", "Tl", "Tl", "Tl", "Tl", "Tl", "Tl", "Tl", "Tl", "Tl", "Tl", "Tl", "Tl", "Tl", "Tl", "Tl", "Tl", "Tl", "Tl", "Tl"], "positions_angstrom": [[4.476, 6.029, 12.883], [1.493, 0.86, 12.874], [2.983, 3.444, 12.883], [7.459, 6.031, 12.875], [4.473, 0.861, 12.873], [5.966, 3.447, 12.877], [10.441, 6.029, 12.884], [7.457, 0.859, 12.878], [8.952, 3.444, 12.876], [5.969, 6.891, 12.873], [2.983, 1.721, 12.871], [4.477, 4.304, 12.881], [8.948, 6.892, 12.872], [5.967, 1.724, 12.884], [7.458, 4.306, 12.883], [11.935, 6.892, 12.881], [8.95, 1.722, 12.881], [10.439, 4.305, 12.881], [4.474, 7.749, 11.366], [1.49, 2.583, 11.365], [2.983, 5.167, 11.375], [7.459, 7.752, 11.349], [4.475, 2.586, 11.366], [5.968, 5.166, 11.367], [10.443, 7.752, 11.367], [7.458, 2.584, 11.371], [8.952, 5.167, 11.368], [4.474, 6.028, 9.87], [1.491, 0.862, 9.868], [2.984, 3.446, 9.87], [7.458, 6.028, 9.869], [4.476, 0.861, 9.869], [5.966, 3.445, 9.87], [10.442, 6.028, 9.87], [7.459, 0.861, 9.87], [8.95, 3.445, 9.87], [5.966, 6.89, 9.868], [2.984, 1.723, 9.868], [4.475, 4.306, 9.871], [8.95, 6.889, 9.869], [5.967, 1.722, 9.87], [7.458, 4.306, 9.87], [11.933, 6.89, 9.871], [8.95, 1.723, 9.87], [10.442, 4.306, 9.871], [0.0, 0.0, 8.37], [1.492, 2.584, 8.37], [2.983, 5.167, 8.37], [2.983, 0.0, 8.37], [4.475, 2.584, 8.37], [5.967, 5.167, 8.37], [5.967, 0.0, 8.37], [7.458, 2.584, 8.37], [8.95, 5.167, 8.37], [4.474, 6.029, 6.822], [1.49, 0.862, 6.822], [2.982, 3.446, 6.822], [7.457, 6.029, 6.822], [4.474, 0.862, 6.822], [5.965, 3.446, 6.822], [10.44, 6.029, 6.822], [7.457, 0.862, 6.822], [8.949, 3.446, 6.822], [5.965, 6.891, 6.821], [2.982, 1.723, 6.821], [4.474, 4.307, 6.821], [8.949, 6.891, 6.821], [5.965, 1.723, 6.821], [7.457, 4.307, 6.821], [11.932, 6.891, 6.821], [8.949, 1.723, 6.821], [10.441, 4.307, 6.821], [8.948, 0.001, 5.5], [10.44, 2.584, 5.5], [11.932, 5.168, 5.5], [2.981, 0.001, 5.5], [4.473, 2.584, 5.5], [5.965, 5.168, 5.5], [5.965, 0.001, 5.5], [7.456, 2.584, 5.5], [8.948, 5.168, 5.5], [13.866, 10.027, 15.47], [17.097, 11.149, 15.481], [17.719, 14.404, 15.477], [20.303, 12.18, 15.484], [16.471, 7.791, 15.286], [23.529, 13.319, 15.49], [19.698, 8.916, 15.485], [12.631, 8.558, 18.538], [15.811, 9.673, 18.507], [16.469, 13.005, 18.465], [19.012, 10.804, 18.55], [19.686, 14.116, 18.516], [22.236, 11.91, 18.538], [18.379, 7.492, 18.502], [13.914, 10.045, 21.318], [17.111, 11.152, 21.318], [17.75, 14.474, 21.318], [20.307, 12.259, 21.318], [16.472, 7.83, 21.318], [23.504, 13.366, 21.318], [19.668, 8.937, 21.318], [12.636, 8.568, 24.076], [15.832, 9.676, 24.076], [16.472, 12.998, 24.076], [19.029, 10.783, 24.076], [19.668, 14.105, 24.076], [22.225, 11.89, 24.076], [18.389, 7.461, 24.076]]}, "work_of_adhesion_is_capped": "The calculated work to part is larger than the metal's own work of cohesion, so the work of adhesion is the latter. The work to part is the interface's, and a margin of under about 0.1 J/m² doesn't settle which would break first.", "run_times": ["search of a film's placings with PET-MAD (109 atoms): 78 s on 16 vCPUs (AMD EPYC).", "r²SCAN+rVV10 relaxation of a slab, 5 runs (28 to 109 atoms): 37 to 235 s each on 16 vCPUs (AMD EPYC, Intel Xeon)."]}